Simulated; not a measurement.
{"fragment": "Ru(acac)2(CO)2", "formula": "RuC12H14O6", "abbreviations": {"acac": "acetylacetonate, C5H7O2"}, "face": "CsCl-type RuSi(110)", "about": "Part of a network of reactions for the thermal atomic layer deposition of RuSi on itself. The slab was cut from the crystal at rev-vdW-DF2's lattice (a = 2.931 Å), and is 6.3 Å thick, with its lowest 50% of atoms held and Ru and Si outermost. In rev-vdW-DF2 it had the lowest surface energy of 8 endings of 5 low-index faces that aren't polar, each in its smallest cell, at chemical potentials midway between those of the film's equilibria with its two neighbouring solids. In rev-vdW-DF2's tests of this slab with Cl, CO and an adatom, a finer k-mesh than the energies' moved an energy of adsorption by up to 0.03 eV (1.5%), a wider cell (where the site was the same) by 0.02 eV (1.1%), and more held layers by 0.04 eV (2.2%), where the percentages are of those energies' mean size. The film is taken to be this form of the crystal, though it may grow in another, or be amorphous.", "method": "Plane-wave PAW DFT. rev-vdW-DF2 made the structures and vibrations, from starts that learned potentials proposed, and r²SCAN+rVV10, optB88-vdW and RPBE are single points on those structures. optB88-vdW is close kin to rev-vdW-DF2, so their agreement shows little, and RPBE has no dispersion, so it binds large fragments too weakly. A star marks what is adsorbed. Each fragment is alone in its cell on a clean face, where a film that grows is crowded and rough. Energies are electronic, with no zero-point energy unless they say so. The slab is Ru56Si56, with its lowest 56 atoms held, in a cell of 1.70 nm² by 27.5 Å, with a dipole correction. Its k-mesh is 2×2 shifted for structures and 3×3 for energies, which are extrapolated from a Gaussian smearing of 0.2 eV. Each energy had a search for lower electronic states. rev-vdW-DF2's also tested for a magnet, and the other methods have spin only where it found one. Free molecules and solids were relaxed in rev-vdW-DF2 too, in cells and meshes of their own, and each method has one cutoff for them and the slab. Atoms count as bonded within 1.22 times the sum of their covalent radii plus 0.1 Å, and hollows of different stacking aren't told apart. Wavenumbers are with the slab held still, so by the reduced mass the stretch of a bond to one of its atoms is too low, by up to about half where that atom is much the lighter.", "search": "The learned potential PET-MAD relaxed 112 starts, which were made by bringing the free molecule down onto the face, so a form that lies behind a barrier isn't among them. It then tried 96 changes to the lowest. Another learned potential relaxed 144 more starts. DFT relaxed 5 of the proposed structures. Its state came from none of those searches' starts, but from a second search or a saddle's descent. Its metal stayed off the slab. ", "known_errors": ["Against 9 binding energies of H, O and small molecules on Ru, Rh and Ir, derived from measurements, the mean absolute error was 0.33 eV (29% of the mean size) in rev-vdW-DF2, 0.49 (43%) in r²SCAN+rVV10, 0.33 (29%) in optB88-vdW and 0.29 (25%) in RPBE. In rev-vdW-DF2, all of them were too strong. RPBE's error is mostly that of NH₃ and two alkanes, which it binds too weakly or not at all. In rev-vdW-DF2, 7 differences between them of over 0.2 eV (0.61 on average) were 25% off, and 100% had the right sign. So rev-vdW-DF2 missed our pass mark (0.2 eV and 25%, with differences under 50% off and 85% right in sign). Trends between faces are barely tested. No measured case had a halogen, a precursor or a large ligand, or was on Mo or a compound.", "In all 26 whole reactions that were checked against tabulated enthalpies (of metal halides, carbonyls and RuO₄), all four methods put the way from the gaseous precursor to the film too far uphill, by a mean 1.6 to 1.9 eV a molecule (47% to 57% of the mean size). Their spread doesn't show this error, and how it's shared among the steps is unknown.", "A random 75 early fragments were searched again, about three times as hard and from another seed. In rev-vdW-DF2 that found a state over 0.1 eV lower (3% of a mean formation energy) in 6 of them, by at most 0.8 eV. The larger ones among them had had about 50 to 65 starts on PET-MAD, where later ones have 112."], "adsorption_energy_eV": {"reaction": "Ru(acac)2(CO)2(g) → Ru(acac)2(CO)2*", "rev-vdW-DF2": -1.09, "r²SCAN+rVV10": -1.26, "optB88-vdW": -1.13, "RPBE": 1.85, "range": "3.11 eV, 233% of their mean size (0.17 eV without RPBE)", "signs": "differ, but only by RPBE's"}, "formation_energy_eV": {"reaction": "Ru(solid) + 12 CH4(g) + 6 H2O(g) → Ru(acac)2(CO)2* + 23 H2(g)", "rev-vdW-DF2": 13.32, "r²SCAN+rVV10": 14.93, "optB88-vdW": 12.66, "RPBE": 18.31, "range": "5.65 eV, 38% of their mean size (2.27 eV without RPBE)", "signs": "agree"}, "desorption": {"about": "Whole, by detailed balance with an ideal gas, assuming that every collision sticks with no barrier, on 15 sites a nm². It may react sooner. The adsorbate's atoms vibrate harmonically on a rigid slab, with imaginary modes and those under 50 cm⁻¹ raised to that, which understates the entropy of what is loosely bound.", "°C": [200, 300, 400], "rev-vdW-DF2_zero_point_change_on_adsorbing_eV": -0.02, "free_energy_of_adsorption_at_10_Pa_eV": {"rev-vdW-DF2": [0.66, 1.03, 1.39], "r²SCAN+rVV10": [0.48, 0.85, 1.21], "optB88-vdW": [0.62, 0.99, 1.35]}, "log10_rate_constant_per_s": {"rev-vdW-DF2": [10.6, 12.6, 14.0], "r²SCAN+rVV10": [8.7, 11.1, 12.6], "optB88-vdW": [10.2, 12.3, 13.7], "range": [1.9, 1.5, 1.4]}, "unbound_at_this_structure_or_too_weakly_bound_for_a_rate_in": ["RPBE"]}, "in_rev-vdW-DF2": {"bonded": "Ru to 1 Ru; C to 1 Ru (×3); O to 1 Si; O to 1 Ru", "bonds_to_the_slab_Å": {"Ru1–Ru(s)": [3.04], "C8–Ru(s)": [2.29], "C10–Ru(s)": [2.24], "O15–Si(s)": [1.76], "C30–Ru(s)": [1.98], "O31–Ru(s)": [2.35]}, "own_bonds_Å": {"C2–C6": 1.51, "Ru1–O7": 2.07, "C6–O7": 1.28, "C6–C8": 1.45, "C8–C10": 1.5, "C10–C11": 1.52, "Ru1–O15": 2.14, "C10–O15": 1.47, "C16–C20": 1.5, "Ru1–O21": 2.06, "C20–O21": 1.29, "C20–C22": 1.41, "C22–C24": 1.4, "C24–C25": 1.5, "Ru1–O29": 2.06, "C24–O29": 1.29, "Ru1–C30": 2.06, "C30–O31": 1.22, "Ru1–C32": 1.85, "C32–O33": 1.16}, "bader_charge_e": -1.15, "bader_charges_e": {"Ru1": 1.27, "C2": 0.01, "C6": 0.77, "O7": -1.09, "C8": -0.14, "C10": 0.26, "C11": 0.03, "O15": -1.27, "C16": 0.01, "C20": 0.73, "O21": -1.08, "C22": -0.05, "C24": 0.73, "C25": 0.02, "O29": -1.07, "C30": 0.62, "O31": -1.11, "C32": 0.99, "O33": -1.1}, "work_function_eV": {"clean": 5.13, "with_it": 4.28}, "d_band_centre_of_the_bonded_atoms_when_clean_eV": -1.32, "largest_move_of_a_slab_atom_Å": 0.25, "wavenumbers_cm-1": "41 42 47 68 82 85 89 97 103 105 122 139 157 165 177 188 193 210 221 225 238 253 262 277 292 298 313 319 384 389 425 429 443 456 469 501 526 533 544 553 594 600 615 634 647 674 684 757 785 832 912 922 937 949 991 998 1007 1009 1013 1014 1017 1053 1139 1178 1191 1255 1337 1338 1339 1347 1360 1380 1406 1409 1415 1416 1420 1424 1430 1441 1462 1515 1524 1559 1996 2921 2928 2938 2953 2996 2997 3003 3004 3013 3025 3035 3045 3057 3108", "poses_and_their_eV_above_it_on_the_structures_mesh": [["Ru to 1 Ru; C to 1 Ru (×3); O to 1 Si; O to 1 Ru", 0.0], ["C to 1 Ru (×2); O to 1 Ru", 0.12], ["Ru to 1 Ru; C to 1 Ru (×3); O to 1 Si; O to 1 Ru", 0.21], ["C to 1 Ru (×3); O to 1 Si (×2)", 0.31]], "structure_Å": "Ru1 0.00 0.00 2.95; C2 3.89 -1.92 3.28; H3 3.88 -1.89 4.38; H4 4.50 -1.08 2.93; H5 4.34 -2.86 2.94; C6 2.47 -1.76 2.80; O7 1.96 -0.63 3.13; C8 1.86 -2.87 2.10; H9 2.39 -3.80 2.35; C10 0.39 -3.10 1.95; C11 -0.24 -3.94 3.05; H12 -1.34 -3.98 2.94; H13 0.01 -3.52 4.04; H14 0.14 -4.97 3.00; O15 -0.27 -1.80 1.81; C16 -4.27 0.52 3.48; H17 -4.79 -0.22 2.84; H18 -4.28 1.48 2.95; H19 -4.83 0.60 4.42; C20 -2.86 0.06 3.72; O21 -2.02 0.38 2.80; C22 -2.58 -0.68 4.88; H23 -3.42 -0.84 5.56; C24 -1.38 -1.31 5.22; C25 -1.32 -2.20 6.43; H26 -2.21 -2.10 7.06; H27 -0.42 -1.97 7.02; H28 -1.23 -3.25 6.11; O29 -0.27 -1.24 4.57; C30 0.94 1.45 1.81; O31 1.84 2.21 2.11; C32 0.11 1.41 4.13; O33 0.13 2.27 4.91; Ru(s) 0.09 1.01 0.08; Ru(s) 2.44 -2.44 -0.07; Ru(s) 0.07 -4.05 -0.05; Si(s) -0.08 -1.52 0.09; Ru(s) 2.43 2.69 -0.12"}, "run_times": ["a search for a fragment's poses with the learned potential PET-MAD (145 atoms): 1,781 s on 16 vCPUs (Intel Xeon).", "relaxations with a learned potential, and not DFT (145 atoms): 48 s on one shared H100.", "rev-vdW-DF2 relaxation of a slab, 6 runs (112 to 145 atoms): 51 to 2,259 s each on 16 vCPUs (AMD EPYC, Intel Xeon).", "rev-vdW-DF2 single point on a slab, with a search for lower electronic states, 3 runs (112 to 145 atoms): 35 to 592 s each on 16 vCPUs (AMD EPYC).", "r²SCAN+rVV10 single point on a slab, with a search for lower electronic states, 2 runs (112 to 145 atoms): 280 to 731 s each on 16 vCPUs (AMD EPYC, Intel Xeon).", "optB88-vdW single point on a slab, with a search for lower electronic states, 2 runs (112 to 145 atoms): 97 to 121 s each on 16 vCPUs (AMD EPYC).", "RPBE single point on a slab, with a search for lower electronic states, 2 runs (112 to 145 atoms): 56 to 77 s each on 16 vCPUs (AMD EPYC).", "rev-vdW-DF2 force constants of an adsorbate by finite differences in the DFT code, 6 runs (145 atoms): 1,085 to 2,392 s each on 16 vCPUs (AMD EPYC, Intel Xeon)."]}